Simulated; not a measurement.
{"material": "amorphous SiO₂/largely crystalline HfO₂ with an oxide layer of 50% Nd and 50% W", "family": "dipole layers between amorphous silica and largely crystalline hafnia", "design": {"dopant": "W", "codopant": "Nd", "share": 50}, "added_cations_1e14_per_cm2": {"Nd": 3.63, "W": 3.63}, "method": "Learned potentials made this structure. NEP89 quenched the two films, and PET-MAD relaxed them, and then, with every mass set to 25 u, melted the middle of the stack at 5000 K, held it at 3200 K for 4.5 ps, cooled it to 1400 K in 9 ps and then to 100 K, and relaxed it. r²SCAN in our DFT code at 500 eV (PAW, Γ point, dipole correction) then relaxed it for up to 12 steps, towards 0.12 eV/Å. Atoms tagged 0 stayed where the potentials put them, and those tagged 2 moved as one body. The undoped stacks' and crystalline oxides' values were calculated beforehand in our DFT code, with the same PAW files. A threshold shift is the vacuum step of a blank, which is the same stack with a layer of HfO₂, less this stack's. The learned potential is poor for open 4f shells, so it melted La in place of Nd, and only the DFT relaxation tells the two apart. There Nd is trivalent, with its 4f electrons held in the core, so their levels are left out of the gap.", "check_against_measurements": "This method missed its check: for six elements, differences between mean shifts were 0.32 V off, where 0.25 was allowed and predicting no change gives 0.44. That supports a large change's direction, and not its size. The other quantities are unchecked. No measured shift was compared for Nd. No measured shift was compared for W.", "limits": "There is no silicon channel, gate metal or fixed charge, and the layer was put at the interface by hand. The potentials have no explicit long-range electrostatics. PET-MAD's energies favour large dipoles more than r²SCAN's do, so it probably exaggerates differences between layers. The slab's free faces can set its gap. The melt's height is fixed by an assumed volume for each oxide, which the added thickness mostly repeats.", "note": "This is one small glass. Its step scatters from glass to glass by 0.6 to 1.2 V, depending on the layer, so only the mean of many is a prediction. A state's shares are as our DFT code divides it among the atoms, and another division would give other shares.", "caution": "Some of these results are doubtful; see the notes after them.", "zero_of_the_shifts": "The blank only adds HfO₂ to HfO₂, which should shift nothing, yet its vacuum step lies 0.26 ± 0.05 V from that of the stack with no layer, for an unknown cause. So the zero of these shifts is unsure by about that much, and those from the blank were mostly more negative than the measured ones.", "threshold_shift_of_all_cells_V": {"mean": -0.322, "standard_error": 0.081, "cells": 128, "mean_from_the_stack_with_no_layer": -0.058}, "r2SCAN": {"vacuum_step_hafnia_less_silica_eV": -1.704, "slab_gap_eV": 2.944, "highest_filled_state_shares": {"Si": 0.05, "O": 0.94, "Hf": 0.0, "W": 0.0, "Nd": 0.01}, "lowest_empty_state_shares": {"Si": 0.0, "O": 0.4, "Hf": 0.03, "W": 0.54, "Nd": 0.02}, "threshold_shift_V": 0.286, "largest_force_left_eV_per_angstrom": 0.091, "dopants": {"Nd": {"effective_coordination_number": 5.39, "oxygen_bond_angstrom": 2.367, "share_of_its_oxygens_on_Si": 0.5, "share_of_its_oxygens_on_Hf": 0.15}, "W": {"effective_coordination_number": 4.06, "oxygen_bond_angstrom": 1.795, "share_of_its_oxygens_on_Si": 0.11, "share_of_its_oxygens_on_Hf": 0.5}}, "Si_O_Si_bridges": 42, "oxygens_on_one_Si": 12, "O_O_bonds": 0}, "structure_from_the_learned_potentials": {"cell_angstrom": [10.5, 10.5, 30.0], "elements": "Si O O Si Si Si Si O O Si Si O Si O O O O O O Si O O Si O O O O Si O Si O Si O O O O O O Si O O O Si O Si O Si Si O Si O Si Si O O Si O O O O O O O Si O Si O O O O O O O O O Hf Hf Hf O O O Hf O Hf O Hf O Hf Hf Hf O O O Hf O O Hf Hf O O Hf Hf O O O Hf O O Hf O O Hf O O O O O Hf Hf O O Hf O O Hf O O Hf Hf O O O O O O O O O O O Hf O O O W O O Nd O O Nd O W O O O O O O O W O Nd O Nd O O O O W", "tags": "00011000001101010111011001100101111101110100111110001101111001001010101012121222221222212211211211212121112211121121212211221222211121121121112211111111111111111111111111", "positions_angstrom": [[0.76, 0.581, 5.922], [4.452, 4.374, 8.088], [8.65, 3.185, 6.811], [1.487, 6.813, 16.676], [8.949, 4.228, 10.468], [4.683, 7.5, 6.622], [5.706, 1.906, 6.015], [0.191, 9.733, 6.629], [2.17, 0.05, 5.27], [8.631, 1.666, 6.222], [7.193, 5.778, 10.584], [1.723, 8.461, 9.501], [9.533, 9.768, 7.772], [4.926, 6.878, 18.876], [4.379, 6.017, 6.009], [7.089, 6.746, 9.28], [1.183, 1.844, 6.848], [3.209, 1.935, 12.246], [7.867, 2.297, 13.285], [9.29, 3.075, 13.145], [5.341, 3.475, 5.75], [5.758, 10.195, 9.446], [7.486, 0.713, 13.277], [3.704, 10.429, 7.525], [3.813, 7.754, 7.978], [5.748, 8.658, 11.751], [6.146, 5.898, 11.767], [9.352, 4.511, 7.415], [2.787, 3.875, 6.112], [3.191, 4.43, 9.171], [4.206, 8.718, 5.631], [2.936, 6.481, 13.764], [10.165, 10.003, 9.207], [6.449, 9.105, 17.016], [8.028, 6.872, 15.599], [1.694, 6.287, 12.79], [7.197, 1.58, 5.472], [7.955, 9.359, 10.693], [2.912, 7.379, 9.266], [3.766, 4.224, 10.62], [8.646, 0.603, 7.465], [6.454, 0.616, 11.975], [1.56, 3.396, 7.059], [2.054, 3.38, 8.604], [4.13, 8.449, 11.81], [3.847, 7.829, 13.295], [0.786, 9.55, 10.243], [3.004, 0.864, 11.112], [8.818, 5.765, 11.113], [7.62, 7.162, 7.77], [9.89, 1.242, 5.229], [4.726, 0.668, 8.555], [6.435, 9.879, 10.883], [1.485, 0.429, 10.698], [8.622, 8.436, 7.767], [8.933, 9.104, 11.976], [3.769, 7.43, 10.637], [3.833, 1.299, 9.751], [6.944, 0.156, 14.68], [9.582, 4.357, 9.011], [0.354, 4.46, 6.78], [10.472, 8.841, 11.498], [4.675, 0.869, 5.295], [4.265, 4.461, 6.464], [10.484, 2.229, 13.948], [3.661, 10.243, 5.9], [2.403, 5.876, 9.044], [8.454, 5.859, 7.186], [3.538, 9.904, 11.635], [5.608, 1.663, 7.632], [9.609, 3.199, 11.525], [6.298, 7.531, 6.883], [10.136, 6.782, 18.963], [6.614, 1.616, 24.769], [4.782, 8.653, 21.167], [5.175, 1.615, 23.243], [0.887, 1.673, 19.506], [10.431, 5.111, 23.239], [6.288, 10.364, 22.956], [9.058, 5.11, 24.707], [3.762, 6.871, 22.763], [10.426, 1.615, 23.24], [10.146, 1.687, 21.111], [5.173, 8.617, 23.248], [3.76, 10.368, 22.76], [7.761, 10.364, 24.341], [9.02, 3.355, 22.755], [3.798, 6.939, 20.694], [7.764, 6.863, 24.341], [7.764, 3.36, 24.339], [10.247, 8.583, 21.018], [2.433, 8.378, 20.218], [3.802, 8.62, 24.721], [8.828, 6.934, 20.655], [7.662, 5.24, 20.682], [9.014, 6.865, 22.756], [3.547, 10.327, 20.594], [8.658, 10.32, 20.566], [1.362, 8.616, 24.768], [10.209, 5.108, 21.085], [2.511, 6.865, 24.345], [8.753, 3.36, 20.647], [6.297, 3.364, 22.947], [7.367, 3.301, 19.132], [1.98, 5.794, 17.804], [0.949, 4.968, 19.363], [1.047, 3.363, 22.948], [6.619, 5.111, 24.768], [7.513, 0.442, 16.703], [2.358, 1.563, 20.931], [10.153, 10.488, 19.175], [2.513, 3.363, 24.342], [5.17, 6.879, 16.012], [7.727, 8.547, 20.49], [1.04, 6.865, 22.955], [7.656, 0.365, 18.732], [1.038, 10.366, 22.954], [6.19, 4.922, 19.253], [2.509, 10.366, 24.344], [9.054, 8.615, 24.711], [1.778, 0.18, 15.085], [6.152, 1.612, 19.452], [3.804, 1.616, 24.717], [3.769, 3.362, 22.759], [3.496, 3.34, 20.67], [6.289, 6.866, 22.957], [1.367, 5.112, 24.768], [10.425, 8.616, 23.241], [5.18, 5.112, 23.244], [7.593, 6.373, 18.295], [9.246, 4.507, 13.803], [2.117, 0.06, 18.894], [9.01, 10.366, 22.754], [2.46, 5.301, 20.646], [4.872, 1.587, 21.134], [6.614, 8.614, 24.771], [4.984, 5.166, 21.013], [8.882, 10.47, 12.861], [1.361, 1.618, 24.769], [4.72, 0.13, 19.042], [0.804, 8.845, 19.127], [10.125, 3.375, 19.13], [3.807, 5.114, 24.713], [9.054, 1.61, 24.714], [5.115, 7.982, 17.343], [4.847, 3.301, 19.219], [4.703, 2.552, 15.22], [3.584, 0.882, 17.022], [7.308, 4.134, 10.246], [1.137, 2.035, 16.882], [10.143, 6.475, 13.618], [6.498, 4.45, 14.505], [8.86, 7.022, 17.158], [7.799, 2.448, 16.062], [3.734, 8.977, 16.972], [1.273, 8.286, 17.279], [7.601, 1.558, 20.955], [8.419, 7.901, 12.914], [4.066, 5.359, 13.789], [5.847, 1.534, 17.253], [6.197, 3.336, 15.866], [8.983, 8.719, 17.403], [4.773, 3.576, 12.446], [2.132, 3.28, 19.132], [6.279, 6.828, 13.832], [10.43, 6.319, 16.261], [5.897, 4.499, 17.18], [9.54, 0.336, 16.023], [2.262, 6.801, 15.25], [0.45, 1.236, 15.45]]}, "structure_after_r2SCAN": {"cell_angstrom": [10.5, 10.5, 30.0], "elements": "Si O O Si Si Si Si O O Si Si O Si O O O O O O Si O O Si O O O O Si O Si O Si O O O O O O Si O O O Si O Si O Si Si O Si O Si Si O O Si O O O O O O O Si O Si O O O O O O O O O Hf Hf Hf O O O Hf O Hf O Hf O Hf Hf Hf O O O Hf O O Hf Hf O O Hf Hf O O O Hf O O Hf O O Hf O O O O O Hf Hf O O Hf O O Hf O O Hf Hf O O O O O O O O O O O Hf O O O W O O Nd O O Nd O W O O O O O O O W O Nd O Nd O O O O W", "tags": "00011000001101010111011001100101111101110100111110001101111001001010101012121222221222212211211211212121112211121121212211221222211121121121112211111111111111111111111111", "positions_angstrom": [[0.76, 0.581, 5.922], [4.452, 4.374, 8.088], [8.65, 3.185, 6.811], [1.458, 7.369, 16.416], [8.952, 4.287, 10.45], [4.683, 7.5, 6.622], [5.706, 1.906, 6.015], [0.191, 9.733, 6.629], [2.17, 0.05, 5.27], [8.631, 1.666, 6.222], [7.136, 5.765, 10.542], [1.748, 8.468, 9.5], [9.533, 9.768, 7.772], [4.946, 7.281, 18.591], [4.379, 6.017, 6.009], [7.065, 6.75, 9.258], [1.183, 1.844, 6.848], [3.224, 1.968, 12.264], [8.061, 2.419, 13.162], [9.452, 3.241, 13.059], [5.341, 3.475, 5.75], [5.774, 10.2, 9.4], [7.612, 0.869, 13.129], [3.704, 10.429, 7.525], [3.813, 7.754, 7.978], [5.86, 8.73, 11.686], [6.04, 5.893, 11.666], [9.352, 4.511, 7.415], [2.787, 3.875, 6.112], [3.184, 4.433, 9.167], [4.206, 8.718, 5.631], [2.968, 6.681, 13.659], [10.207, 10.024, 9.188], [6.325, 9.614, 16.874], [8.012, 6.979, 15.389], [1.749, 6.469, 12.663], [7.197, 1.58, 5.472], [8.028, 9.435, 10.596], [2.925, 7.381, 9.26], [3.738, 4.234, 10.616], [8.646, 0.603, 7.465], [6.568, 0.73, 11.852], [1.56, 3.396, 7.059], [2.054, 3.38, 8.604], [4.242, 8.53, 11.709], [3.995, 7.921, 13.191], [0.825, 9.568, 10.226], [3.037, 0.92, 11.106], [8.761, 5.818, 11.095], [7.62, 7.162, 7.77], [9.89, 1.242, 5.229], [4.726, 0.668, 8.555], [6.515, 9.958, 10.808], [1.522, 0.431, 10.722], [8.622, 8.436, 7.767], [8.963, 9.168, 11.898], [3.85, 7.485, 10.579], [3.845, 1.337, 9.732], [7.016, 0.398, 14.541], [9.582, 4.357, 9.011], [0.354, 4.46, 6.78], [10.501, 8.834, 11.473], [4.675, 0.869, 5.295], [4.265, 4.461, 6.464], [10.732, 2.434, 13.743], [3.661, 10.243, 5.9], [2.398, 5.885, 9.054], [8.454, 5.859, 7.186], [3.644, 9.976, 11.575], [5.608, 1.663, 7.632], [9.754, 3.333, 11.454], [6.298, 7.531, 6.883], [10.091, 7.326, 18.614], [6.688, 2.148, 24.449], [4.848, 9.164, 20.849], [5.25, 2.147, 22.923], [0.984, 2.196, 19.156], [10.506, 5.642, 22.919], [6.363, 10.896, 22.636], [9.133, 5.641, 24.387], [3.837, 7.402, 22.444], [10.5, 2.146, 22.92], [10.24, 2.203, 20.775], [5.248, 9.148, 22.929], [3.835, 10.9, 22.441], [7.836, 10.895, 24.021], [9.095, 3.887, 22.436], [3.852, 7.443, 20.392], [7.838, 7.394, 24.021], [7.839, 3.892, 24.019], [10.32, 9.104, 20.69], [2.51, 8.878, 19.905], [3.877, 9.152, 24.401], [8.849, 7.446, 20.347], [7.721, 5.732, 20.38], [9.089, 7.397, 22.436], [3.61, 10.826, 20.284], [8.755, 10.836, 20.268], [1.436, 9.147, 24.448], [10.27, 5.661, 20.768], [2.586, 7.397, 24.026], [8.829, 3.863, 20.326], [6.372, 3.895, 22.628], [7.442, 3.789, 18.832], [2.018, 6.472, 17.62], [1.009, 5.5, 19.087], [1.122, 3.894, 22.628], [6.694, 5.643, 24.449], [7.664, 0.755, 16.482], [2.44, 2.086, 20.589], [10.216, 10.996, 18.825], [2.588, 3.894, 24.022], [5.214, 7.328, 15.704], [7.792, 9.077, 20.241], [1.115, 7.396, 22.635], [7.707, 0.795, 18.504], [1.113, 10.898, 22.635], [6.254, 5.403, 18.949], [2.584, 10.898, 24.025], [9.129, 9.146, 24.391], [1.983, 0.418, 14.95], [6.231, 2.105, 19.162], [3.879, 2.147, 24.397], [3.844, 3.893, 22.44], [3.571, 3.865, 20.351], [6.364, 7.397, 22.638], [1.442, 5.644, 24.448], [10.5, 9.147, 22.921], [5.255, 5.644, 22.924], [7.571, 6.912, 18.057], [9.407, 4.646, 13.763], [2.194, 0.542, 18.605], [9.085, 10.897, 22.434], [2.519, 5.822, 20.375], [4.952, 2.11, 20.826], [6.689, 9.146, 24.451], [5.052, 5.66, 20.711], [8.968, 10.539, 12.768], [1.436, 2.15, 24.45], [4.777, 0.637, 18.752], [0.883, 9.372, 18.831], [10.19, 3.906, 18.804], [3.882, 5.645, 24.393], [9.129, 2.141, 24.394], [5.089, 8.383, 17.07], [4.912, 3.797, 18.896], [4.734, 2.805, 15.032], [3.733, 1.202, 16.713], [7.322, 4.132, 10.23], [1.386, 2.403, 16.659], [10.182, 6.63, 13.42], [6.547, 4.547, 14.152], [8.845, 7.456, 16.869], [7.92, 2.775, 15.855], [3.646, 9.318, 16.775], [1.125, 8.855, 16.932], [7.689, 2.078, 20.664], [8.402, 7.985, 12.833], [4.004, 5.483, 13.81], [5.966, 1.951, 16.992], [6.285, 3.591, 15.657], [8.775, 9.184, 16.851], [4.66, 3.716, 12.512], [2.188, 3.846, 18.842], [6.31, 6.893, 13.656], [10.455, 6.782, 15.965], [6.041, 4.891, 16.844], [9.711, 0.735, 15.826], [2.301, 7.243, 15.059], [0.682, 1.523, 15.272]]}, "notes_on_the_results": {"known_limit": "Where our DFT code holds a lanthanide's 4f shell in the core, it uses pslibrary's PAW files with an added f projector. That projector was set by agreement with VASP, so a repeat in VASP isn't wholly independent. "}, "run_times": ["melt and quench of 2 cells with the learned potential PET-MAD, 64 runs (170 atoms): 2,180 to 5,684 s each on 4 vCPUs (AMD EPYC, Intel Xeon).", "r²SCAN relaxation in our DFT code, 128 runs (170 atoms): 143 to 1,262 s each on 16 vCPUs (AMD EPYC, Intel Xeon).", "HSE06 single point in our DFT code, 4 runs (170 atoms): 430 to 771 s each on 16 vCPUs (AMD EPYC, Intel Xeon)."]}